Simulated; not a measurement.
{"formula": "Ag3VO4", "space_group": "C2/c", "property": "an insulator's quasiparticle gap, as photoemission measures it", "method": {"name": "G₀W₀, starting from the crystal as relaxed in r²SCAN", "program": "dft", "settings": {"start": "r²SCAN"}, "as_run": ["G₀W₀ from r²SCAN, by the DFT code, on the structure that r²SCAN relaxed in the DFT code, with the screening's full dependence on frequency and without spin–orbit coupling or phonons."], "by_quantity": ["band gap, least direct gap: G₀W₀ from r²SCAN"], "in_general": "One step of many-body perturbation theory corrects a starting functional's band edges for screened exchange and correlation. Excitons, phonons and spin–orbit coupling, which usually lower absorption edges, are left out. Started from r²SCAN it averaged 0.1 eV above 24 simple solids' measured gaps, and started from HSE06 0.3, scattering by 0.2. Those tests extrapolated the basis, where this calculation takes the DFT code's correction for it, and their errors needn't hold where compact d or f levels form a band edge. The DFT code calculates the quasiparticle levels. Our own scripts extrapolate them in k-points, apply the DFT code's correction for the incomplete basis, interpolate the corrections onto the crystal's denser bands, and for heavy atoms may estimate spin–orbit coupling from its effect in r²SCAN."}, "notes": ["G₀W₀ from r²SCAN, by the DFT code, on the structure that r²SCAN relaxed in the DFT code, with the screening's full dependence on frequency and without spin–orbit coupling or phonons."], "caution": "Some of these results are doubtful; see the notes after them.", "structure": {"cell": {"a": 10.083, "b": 4.986, "c": 10.202, "beta": 115.64}, "sites": [["Ag", "4a", 0, 0, 0], ["Ag", "8f", 0.2378, 0.4528, 0.0945], ["V", "4e", 0, 0.5358, 0.25], ["O", "8f", 0.0931, 0.3329, 0.3979], ["O", "8f", 0.1207, 0.2653, 0.7127]], "relaxed_in": "r²SCAN", "starting_structure": "a measured one from the Crystallography Open Database"}, "values": {"band_gap_by_G₀W₀_from_r²SCAN_in_eV": 2.19, "least_direct_gap_by_G₀W₀_from_r²SCAN_in_eV": 2.59, "excess_of_the_least_direct_gap_over_the_band_gap_by_G₀W₀_from_r²SCAN_in_eV": 0.41}, "notes_on_the_results": {"notes": ["Band gap by G₀W₀: 2.19 eV, indirect, from a point near k = (0, 0.59, 0) to Γ. The least direct gap is 2.59 eV, at a point near k = (0, 0.3, 0). Here k is in the reciprocal axes of the conventional cell.", "In r²SCAN, G₀W₀'s two edge states lie 1.17 eV apart. With bare exact exchange in place of r²SCAN's exchange and correlation they would lie 8.5 eV apart, so screening takes back 6.3 eV. The quasiparticles' weights Z are 0.73 at the top and 0.77 at the bottom.", "Convergence: 32 k-points, with the screening and the empty bands cut off at 100 eV, give an unconverged 1.82 eV between the final edge states. Extrapolating the mesh, from 15 and 32 points, changes that by 0.00 eV. The DFT code's own correction for the incomplete basis, taken from two further runs on that finer mesh, one without it and one with it and with the program's own choice of bands and screening cutoff, changes those states' separation by +0.36 eV. An edge lies between the mesh's points, where the correction is interpolated. The numerical error is about ±0.25 eV, mostly from the basis. That error's share from the basis isn't measured for this crystal, but is taken as 40% of the correction, and at least 0.25 eV.", "The compact d levels of Ag and V converge very slowly with the basis in GW, so where they form a band edge, the gap rests on the DFT code's correction for that basis, and may be off by a few tenths of an eV. But its accuracy isn't established for V, where the error may be larger. Spin–orbit coupling changes r²SCAN's gap by under 0.02 eV."], "on_the_method": {"caveats": ["The compact d levels of Ag and V converge very slowly with the basis in GW, so where they form a band edge, the gap rests on the DFT code's correction for that basis, and may be off by a few tenths of an eV. But its accuracy isn't established for V, where the error may be larger.", "An edge lies between the mesh's points, where the correction is interpolated. The numerical error is about ±0.25 eV, mostly from the basis. That error's share from the basis isn't measured for this crystal, but is taken as 40% of the correction, and at least 0.25 eV."], "uncertainty_of_the_calculation": {"band gap": "0.25 eV"}}}, "run_times": {"this_calculation": ["G₀W₀@r²SCAN quasiparticle energies with their ground state (16 atoms, 15 k-points, 619 bands, 100 eV screening cutoff): 31 s on 4 vCPUs (Intel Xeon).", "G₀W₀@r²SCAN quasiparticle energies with their ground state (16 atoms, 32 k-points, 619 bands, 100 eV screening cutoff): 23 s on 16 vCPUs (Intel Xeon).", "G₀W₀@r²SCAN quasiparticle energies without the basis correction, with their ground state (16 atoms, 32 k-points, 619 bands, 100 eV screening cutoff): 78 s on 16 vCPUs (Intel Xeon).", "G₀W₀@r²SCAN quasiparticle energies with the basis correction, with their ground state (16 atoms, 32 k-points, 424 bands, 100 eV screening cutoff): 67 s on 16 vCPUs (Intel Xeon).", "r²SCAN single point with band energies, 2 runs (16 atoms, 50 k-points): 12 s (bands at 11 k-points) and 15 s (bands at 3 k-points) on 4 vCPUs (Intel Xeon).", "r²SCAN+SOC single point with band energies (16 atoms, 50 k-points, with a search for the band edges over many further k-points): 37 s on 16 vCPUs (Intel Xeon).", "Together these used 59 vCPU-minutes."]}}